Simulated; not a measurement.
{"formula": "AgCuF3", "space_group": "Pbam", "property": "Bader charges", "method": {"name": "r²SCAN+U (U = 3 eV on Cu), with Bader's analysis of the density", "program": "our DFT code", "known_error": "In our tests on over 100 crystals, our DFT code's and VASP's mean charges of an element differed by 0.01 e in the median, and by about 0.3 e at most, in perchlorates, where our DFT code's match a calculation with all the electrons."}, "notes": ["A Bader charge is not an oxidation state: in a salt it's usually smaller, and in an alloy it also counts how the atoms share the space.", "Our own script averages the atoms' charges, and gives any maximum of the density on a bond between two like atoms of a non-metal or metalloid to those atoms.", "The remaining notes are on the crystal's structure and ground state.", "In our tests on five chlorides and bromides, the gap in r²SCAN with a U was up to 1.5 eV too narrow. We have tested no fluoride, whose gap may be several eV too narrow.", "r²SCAN+U can choose the wrong magnetic order, or give one to a crystal that really has none.", "Where Cu is beyond divalent, the gap and the moments can be false: r²SCAN with a U gave both to LaCuO₃, whose films are paramagnetic metals (Wang et al., arXiv:2504.07369, 2025).", "With a U, an order of the d orbitals can distort a crystal far more than it really does."], "values": {"mean_charges_e": {"Ag": 0.81, "Cu": 1.44, "F": -0.75}, "mean_basin_volumes_Å3": {"Ag": 18.3, "Cu": 8.6, "F": 11.8}}, "structure": {"cell": {"a": 5.561, "b": 5.728, "c": 3.916}, "sites": [["Ag", "2a", 0, 0, 0], ["Cu", "2d", 0, 0.5, 0.5], ["F", "2c", 0, 0.5, 0], ["F", "4h", 0.2051, 0.1642, 0.5]], "relaxed_in": "r²SCAN+U (U = 3 eV on Cu)", "starting_structure": "a calculated one from the Alexandria database"}, "ground_state": {"method": "r²SCAN+U", "program": "our DFT code", "energy_above_hull_meV_per_atom": 5, "magnetic_order": "antiferromagnetic"}, "notes_on_the_results": {"notes": ["The remaining notes are on the crystal's structure and ground state.", "The crystal's relaxation began in space group P4/mbm with 10 atoms in the primitive cell, and didn't keep that symmetry.", "Another structure of this formula, one from our own calculations in space group Pnma, lies 5 meV per atom below the crystal."]}, "run_times": {"this_property": ["Our DFT code, r²SCAN+U single point with Bader charges (20 atoms, 150 k-points, spin-polarised): 18 s on 16 vCPUs (AMD EPYC)."]}}